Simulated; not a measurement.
{"step": "Co(tmeda)(C2H4)Cl* → Co(tmeda)Cl* + C2H4*", "abbreviations": {"tmeda": "tetramethylethylenediamine, C6H16N2"}, "face": "CoAl(110)", "about": "Part of a network of reactions for the thermal atomic layer deposition of CoAl on itself. The slab was cut from the crystal at rev-vdW-DF2's lattice (a = 2.839 Å), and is 6.2 Å thick, with its lowest 50% of atoms held and Al and Co outermost. It's the face that NiAl and RhAl have lowest in rev-vdW-DF2, and its surface energy is 5% above that of CoAl's own lowest, (210), at the middle of the film's range of chemical potentials. In rev-vdW-DF2's tests of this slab with Cl, CO and an adatom, a finer k-mesh than the energies' moved an energy of adsorption by up to 0.02 eV (0.8%), a wider cell (where the site was the same) by 0.006 eV (0.3%), and more held layers by 0.04 eV (1.9%), where the percentages are of those energies' mean size. The clean slab has no moment in rev-vdW-DF2, but r²SCAN+rVV10 has a magnetic state that is 41 meV an atom lower, which isn't used.", "method": "Plane-wave PAW DFT in our DFT code. rev-vdW-DF2 made the structures and vibrations, from starts that learned potentials proposed, and r²SCAN+rVV10, optB88-vdW and RPBE are single points on those structures. optB88-vdW is close kin to rev-vdW-DF2, so their agreement shows little, and RPBE has no dispersion, so it binds large fragments too weakly. A star marks what is adsorbed. Each fragment is alone in its cell on a clean face, where a film that grows is crowded and rough. Energies are electronic, with no zero-point energy unless they say so. The slab is Al56Co56, with its lowest 56 atoms held, in a cell of 1.60 nm² by 25 Å, with a dipole correction. Its k-mesh is 2×2 shifted for structures and 2×2 shifted for energies, which are extrapolated from a Gaussian smearing of 0.2 eV. Each energy had a search for lower electronic states. rev-vdW-DF2's also tested for a magnet, and the other methods have spin only where it found one. Wavenumbers are with the slab held still, so by the reduced mass the stretch of a bond to one of its atoms is too low, by up to about half where that atom is much the lighter. Reactants and products are each at their lowest found, and apart, from runs that aren't among those timed here. Atoms count as bonded within 1.22 times the sum of their covalent radii plus 0.1 Å, and hollows of different stacking aren't told apart.", "search": "The learned potential PET-MAD began 32 scans, and refined the lowest, which it also tried at 24 other places. Another learned potential climbed from 32 copies of the lowest tops. DFT tried 3 of the lowest paths, and a lower one may exist. Moves between sites and conformers are taken to be faster than the step. One calculator jumped between all these structures, which is the likely cause of any warning on its trajectory's energy.", "known_errors": ["Against 15 barriers of small molecules on Ru, Rh, Ir and NiAl, derived from measurements (three are those of functionals that match molecular beams, one of them RPBE), the mean absolute error was 0.41 eV (46% of the mean size) in rev-vdW-DF2, 0.50 (55%) in r²SCAN+rVV10, 0.35 (39%) in optB88-vdW and 0.16 (18%) in RPBE. On average rev-vdW-DF2 put the 7 from the gas 0.56 eV (77%) too low, the 5 splittings on the surface 0.29 eV (31%) too low and the 3 recombinations 0.28 eV (22%) too high. In rev-vdW-DF2, 29 differences between them of over 0.2 eV (0.87 on average) were 58% off, and 86% had the right sign. So rev-vdW-DF2 missed our pass mark (0.2 eV and 25%, with differences under 50% off and 85% right in sign). RPBE met it. Trends between faces are barely tested. No measured case had a halogen, a precursor or a large ligand, or was on Mo or a silicide.", "In all 26 whole reactions that were checked against tabulated enthalpies (of metal halides, carbonyls and RuO₄), all four methods put the way from the gaseous precursor to the film too far uphill, by a mean 1.6 to 1.9 eV a molecule (47% to 57% of the mean size). Their spread doesn't show this error, and how it's shared among the steps is unknown.", "A random 162 steps were searched again on PET-MAD alone, about three times as hard and from another seed. In rev-vdW-DF2 its top was over 0.1 eV lower (about 14% of a typical barrier) in 24, and that much higher in 11. Only 10 of the lower ones were converged saddles that lead to the products, and those were at most 0.5 eV lower.", "As a test of the program alone, VASP made r²SCAN+rVV10 single points on the same structures for 1099 steps of smaller fragments without spin. Its barriers differed from our DFT code's by a mean 0.004 eV (0.6% of their mean size), and by at most 0.03."], "outcome": "The top is a saddle that was converged on DFT's forces, with a negative curvature along its mode. DFT relaxations from its two sides gave the structures before and after it. Those could stop at 0.05 eV/Å, so either may be a shelf and no true minimum.", "top_above_the_reactants_eV": {"rev-vdW-DF2": 0.63, "optB88-vdW": 0.58, "RPBE": 0.12}, "reaction_energy_eV": {"rev-vdW-DF2": -0.56, "r²SCAN+rVV10": -0.78, "optB88-vdW": -0.56, "RPBE": -0.82, "range": "0.26 eV, 38% of their mean size (0.22 eV without RPBE)", "signs": "agree"}, "rates": {"about": "By transition-state theory, at kT/h over the highest in free energy of the top and the two sides, with no tunnelling, diffusion or count of equivalent paths. Where two fragments meet, a constant is per site, and is to be multiplied by both coverages. The adsorbate's atoms vibrate harmonically on a rigid slab, with imaginary modes and those under 50 cm⁻¹ raised to that, which understates the entropy of what is loosely bound.", "°C": [200, 300, 400], "forward": {"rev-vdW-DF2_zero_point_change_to_the_top_eV": -0.02, "rev-vdW-DF2_prefactor_over_the_top_at_300_°C_per_s": "7.1e+13", "log10_rate_constant_per_s": {"rev-vdW-DF2": [7.3, 8.5, 9.3], "r²SCAN+rVV10": [8.1, 9.2, 9.9], "optB88-vdW": [7.8, 8.9, 9.7], "RPBE": [12.7, 13.0, 13.1], "range": [5.4, 4.5, 3.8], "range_without_RPBE": [0.8, 0.7, 0.6]}}, "backward": {"rev-vdW-DF2_zero_point_change_to_the_top_eV": -0.04, "rev-vdW-DF2_prefactor_over_the_top_at_300_°C_per_s": "2.1e+13", "log10_rate_constant_per_s": {"rev-vdW-DF2": [1.1, 3.3, 4.8], "r²SCAN+rVV10": [-0.5, 2.0, 3.7], "optB88-vdW": [1.6, 3.7, 5.1], "RPBE": [3.7, 5.4, 6.6], "range": [4.2, 3.4, 2.9], "range_without_RPBE": [2.1, 1.7, 1.4]}}}, "in_rev-vdW-DF2": {"apart": {"Co(tmeda)(C2H4)Cl*": "Co to 2 Al and 2 Co; C to 1 Al and 2 Co; H to 1 Co; C to 1 Co; N to 1 Al; Cl to 1 Al and 1 Co", "Co(tmeda)Cl*": "Co to 2 Al and 1 Co; Cl to 1 Co", "C2H4*": "C to 1 Co; C to 1 Al and 2 Co; H to 1 Co"}, "along_the_path": {"before": {"eV_against_the_top_on_the_structures_mesh": -0.42, "parting_Co1–C5_Å": 2.12, "bonded": "Co to 1 Al and 2 Co; C to 1 Al and 2 Co; H to 1 Co; C to 1 Co; Cl to 1 Al and 1 Co"}, "top": {"eV_against_the_top_on_the_structures_mesh": 0.0, "parting_Co1–C5_Å": 2.75, "bonded": "Co to 1 Al and 1 Co; C to 1 Al and 2 Co; H to 1 Co; C to 1 Co; Cl to 1 Al and 1 Co"}, "after": {"eV_against_the_top_on_the_structures_mesh": -0.93, "parting_Co1–C5_Å": 4.38, "bonded": "Co to 2 Al and 1 Co; C to 1 Al and 2 Co; H to 1 Co; C to 1 Al and 1 Co; Cl to 1 Co"}}, "at_the_top": {"bonds_to_the_slab_Å": {"Co1–Al(s)": [2.36], "Co1–Co(s)": [2.43], "C2–Co(s)": [2.08, 2.16], "C2–Al(s)": [2.31], "H4–Co(s)": [1.78], "C5–Co(s)": [2.0], "Cl32–Co(s)": [2.37], "Cl32–Al(s)": [2.65]}, "own_bonds_Å": {"C2–H4": 1.16, "C2–C5": 1.46, "Co1–N12": 2.1, "C8–N12": 1.49, "N12–C13": 1.48, "N12–C17": 1.5, "C17–C20": 1.52, "C20–N23": 1.46, "N23–C24": 1.46, "N23–C28": 1.46, "Co1–Cl32": 2.37}, "bader_charge_e": -1.05, "bader_charges_e": {"Co1": 0.19, "C2": -0.46, "C5": -0.17, "C8": 0.27, "N12": -0.94, "C13": 0.29, "C17": 0.28, "C20": 0.34, "N23": -0.96, "C24": 0.34, "C28": 0.3, "Cl32": -0.66}, "work_function_eV": {"clean": 5.01, "with_it": 3.62}, "d_band_centre_of_the_bonded_atoms_when_clean_eV": -0.72, "moment_of_the_cell_μB": 3.31, "largest_move_of_a_slab_atom_Å": 0.26, "wavenumbers_cm-1": "84i 45 51 61 67 71 83 93 106 126 140 165 181 199 216 220 243 252 253 267 277 323 334 342 359 374 426 433 444 463 477 570 688 742 765 785 901 914 936 956 978 1007 1019 1029 1055 1070 1080 1088 1115 1122 1139 1158 1159 1197 1213 1236 1279 1291 1300 1352 1372 1387 1391 1392 1410 1417 1419 1426 1430 1436 1437 1438 1448 1451 1455 1467 2303 2771 2821 2824 2839 2878 2883 2887 2899 2945 2960 2971 2977 2990 2992 2995 3016 3018 3023 3060", "structure_Å": "Co1 0.00 0.00 1.93; C2 3.24 1.50 1.54; H3 2.72 2.36 2.02; H4 4.38 1.66 1.68; C5 2.74 0.22 2.02; H6 3.45 -0.55 2.35; H7 1.90 0.29 2.75; C8 -2.48 -0.57 3.37; H9 -3.05 0.03 2.65; H10 -2.30 -1.57 2.96; H11 -3.07 -0.66 4.30; N12 -1.19 0.10 3.66; C13 -0.53 -0.65 4.76; H14 -0.50 -1.71 4.49; H15 0.50 -0.30 4.90; H16 -1.10 -0.54 5.70; C17 -1.51 1.50 4.09; H18 -1.84 2.04 3.19; H19 -2.37 1.45 4.78; C20 -0.40 2.23 4.81; H21 -0.84 3.16 5.25; H22 -0.06 1.63 5.67; N23 0.76 2.56 3.98; C24 1.96 2.70 4.80; H25 2.19 1.76 5.32; H26 2.82 2.96 4.16; H27 1.86 3.51 5.56; C28 0.51 3.78 3.22; H29 1.38 4.04 2.61; H30 -0.34 3.64 2.53; H31 0.29 4.64 3.89; Cl32 0.40 -2.33 2.06; Al(s) 0.01 1.18 -0.12; Co(s) 0.02 -1.37 -0.08; Al(s) 2.31 2.82 -0.11; Co(s) 2.38 0.33 0.05; Co(s) 4.61 1.83 -0.08; Al(s) 0.05 -3.90 -0.05"}}, "notes": ["Whatever has over nine atoms other than H is in a wider cell than the rest. Each energy is taken against its own cell's clean slab."], "doubts": ["Some of these results are doubtful; see the notes after them."], "notes_on_the_results": {"doubts": ["Co(tmeda)(C2H4)Cl* has a moment, but r²SCAN+rVV10 would make the whole slab a magnet. So that method ran without spin, and its energy includes rev-vdW-DF2's change with spin, of -0.20 eV.", "Co(tmeda)(C2H4)Cl* has a pose 0.33 eV lower in rev-vdW-DF2 that counts as broken, though its Co–Cl distance is only 2.91 Å, so its energy depends on where a bond is taken to end.", "Co(tmeda)Cl* has a moment, but r²SCAN+rVV10 would make the whole slab a magnet. So that method ran without spin, and its energy includes rev-vdW-DF2's change with spin, of -0.22 eV.", "The top has a moment, but r²SCAN+rVV10 would make the whole slab a magnet. So that method ran without spin, and its energy includes rev-vdW-DF2's change with spin, of -0.48 eV.", "The top has a moment in RPBE that differs from rev-vdW-DF2's by over 2 μB, so that energy may include the slab's own magnetism."]}, "run_times": ["a search for a fragment's poses with the learned potential PET-MAD (144 atoms): 2,050 s on 16 vCPUs (Intel Xeon).", "a search for a step's saddles with the learned potential PET-MAD (144 atoms): 3,680 s on 16 vCPUs (Intel Xeon).", "rev-vdW-DF2 search for a saddle and its ends in our DFT code, with the learned potential PET-MAD choosing the steps, 2 runs (144 atoms): 3,460 to 18,973 s each on 16 vCPUs (Intel Xeon).", "rev-vdW-DF2 relaxation of a slab in our DFT code (112 atoms): 90 s on 16 vCPUs (AMD EPYC).", "rev-vdW-DF2 single point on a slab in our DFT code, with a search for lower electronic states, 4 runs (112 to 144 atoms): 39 to 1,144 s each on 16 vCPUs (AMD EPYC).", "r²SCAN+rVV10 single point on a slab in our DFT code, with a search for lower electronic states, 2 runs (112 to 144 atoms): 159 to 229 s each on 16 vCPUs (AMD EPYC).", "optB88-vdW single point on a slab in our DFT code, with a search for lower electronic states, 2 runs (112 to 144 atoms): 59 to 1,677 s each on 16 vCPUs (AMD EPYC).", "RPBE single point on a slab in our DFT code, with a search for lower electronic states, 2 runs (112 to 144 atoms): 37 to 984 s each on 16 vCPUs (AMD EPYC).", "searches for saddles and their ends with a learned potential, and not DFT (144 atoms): 34 s on one shared H100.", "rev-vdW-DF2 force constants of an adsorbate by finite differences in our DFT code, 6 runs (144 atoms): 1,312 to 5,776 s each on 16 vCPUs (AMD EPYC, Intel Xeon)."]}